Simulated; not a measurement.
{"formula": "Ba3TiNb2O9", "space_group": "P-3m1", "property": "phonon spectrum", "method": {"name": "harmonic phonons by finite displacements in r²SCAN+U", "program": "The DFT code for the forces and phonopy 4.13 for the dynamical matrices, with our own scripts for the force constants, their interpolation and the sums", "known_error": "In our tests on crystals that r²SCAN makes magnetic metals, the highest optical frequency at Γ, without any longitudinal shift, was typically 4% from the measured one and at worst 19% (12 crystals), but it gave a stable ferromagnet (hcp Co) a large imaginary mode in two programs. Those tests had phonopy's usual interpolation, and not this one, which hasn't been tested against measurement. It's least sure for the softest sound waves, which it can make too stiff or too soft, and so for the displacements, above all in layers, chains or molecules."}, "notes": ["The force constants are from frozen waves at 6 distinct wavevectors, on a superlattice that is at least 11 Å across.", "Its magnetic state has less symmetry than its space group, as has any distortion that comes with it, which can split modes, and where it makes two kinds of one named point, the softer is listed.", "The electrons are smeared by 0.15 eV, which weakens any anomaly that comes from the Fermi surface.", "The sums over the modes are given whether or not the crystal survives to each temperature, and leave out anharmonicity, thermal expansion, the electrons' part and the spins' part.", "The k-points can move a metal's low modes far: in our tests a denser mesh raised one by half in one metal, and made a large imaginary one real in another.", "The spectrum is that of this magnetic state, and weak moments that the real metal lacks could hide an instability.", "An instability that the Fermi surface causes between the calculated wavevectors could be missed, as could a weak one to a uniform strain.", "The Debye temperature is that of a Debye spectrum with the same mean frequency, and can lie far from the usual one, which rests on the sound waves.", "The remaining notes are on the crystal's structure and ground state.", "r²SCAN+U can choose the wrong magnetic order, or give one to a crystal that really has none."], "caution": "Some of these results are doubtful; see the notes after them.", "values": {"has_imaginary_modes": false, "highest_frequency_cm-1": 660, "optical_frequencies_at_gamma_cm-1": [107, 110, 110, 110, 113, 114, 148, 149, 149, 201, 201, 208, 208, 218, 219, 268, 298, 304, 304, 323, 324, 326, 327, 329, 330, 331, 332, 398, 400, 407, 407, 418, 440, 487, 491, 499, 509, 509, 513, 542, 545, 636], "frequencies_at_zone_boundary_cm-1": {"A": [75, 76, 80, 81, 107, 114, 123, 123, 124, 172, 172, 174, 175, 175, 177, 184, 185, 194, 288, 293, 302, 312, 322, 322, 329, 333, 334, 343, 346, 346, 348, 357, 375, 418, 418, 419, 475, 479, 499, 510, 512, 536, 551, 552, 660], "M": [90, 92, 94, 99, 100, 105, 105, 110, 116, 174, 178, 185, 191, 195, 207, 213, 223, 267, 269, 271, 274, 312, 317, 320, 323, 338, 339, 346, 359, 371, 374, 414, 416, 419, 435, 449, 468, 477, 483, 508, 511, 517, 525, 554, 614], "L": [96, 97, 102, 102, 102, 102, 107, 113, 138, 152, 152, 191, 205, 205, 211, 235, 241, 246, 248, 251, 297, 313, 321, 321, 324, 326, 335, 338, 348, 353, 382, 384, 387, 427, 441, 450, 478, 479, 488, 494, 502, 521, 526, 550, 589]}, "dispersion_cm-1": {"(ζ, 0, 0)": {"ζ = 0": [0, 0, 0, 107, 110, 110, 110, 113, 114, 148, 149, 149, 201, 201, 208, 208, 218, 219, 268, 298, 304, 304, 323, 324, 326, 327, 329, 330, 331, 332, 398, 400, 407, 407, 418, 440, 487, 491, 499, 509, 509, 513, 542, 545, 636], "ζ = 1/4*": [58, 60, 97, 99, 105, 106, 111, 112, 112, 156, 157, 174, 192, 210, 211, 221, 229, 244, 245, 261, 308, 310, 310, 324, 326, 328, 330, 331, 338, 348, 381, 396, 404, 410, 442, 449, 458, 467, 475, 506, 509, 514, 530, 538, 617], "ζ = 1/2": [91, 92, 93, 99, 100, 105, 105, 108, 117, 172, 178, 187, 191, 195, 206, 213, 224, 265, 268, 271, 272, 286, 308, 321, 324, 337, 338, 342, 348, 364, 373, 374, 411, 414, 419, 434, 449, 461, 470, 477, 507, 511, 518, 555, 595]}, "(ζ, ζ, 0)": {"ζ = 0": [0, 0, 0, 107, 110, 110, 110, 113, 114, 148, 149, 149, 201, 201, 208, 208, 218, 219, 268, 298, 304, 304, 323, 324, 326, 327, 329, 330, 331, 332, 398, 400, 407, 407, 418, 440, 487, 491, 499, 509, 509, 513, 542, 545, 636], "ζ = 1/3*": [92, 93, 96, 96, 98, 98, 110, 115, 115, 163, 165, 166, 209, 209, 212, 234, 242, 243, 264, 264, 270, 314, 318, 320, 329, 332, 333, 364, 369, 377, 381, 381, 382, 426, 438, 440, 460, 461, 476, 479, 482, 491, 531, 574, 578], "ζ = 1/2": [91, 92, 93, 99, 100, 105, 105, 108, 117, 172, 178, 187, 191, 195, 206, 213, 224, 265, 268, 271, 272, 286, 308, 321, 324, 337, 338, 342, 348, 364, 373, 374, 411, 414, 419, 434, 449, 461, 470, 477, 507, 511, 518, 555, 595]}, "(0, 0, ζ)": {"ζ = 0": [0, 0, 0, 107, 110, 110, 110, 113, 114, 148, 149, 149, 201, 201, 208, 208, 218, 219, 268, 298, 304, 304, 323, 324, 326, 327, 329, 330, 331, 332, 398, 400, 407, 407, 418, 440, 487, 491, 499, 509, 509, 513, 542, 545, 636], "ζ = 1/4*": [45, 45, 75, 98, 99, 107, 118, 120, 120, 155, 156, 156, 186, 187, 187, 201, 202, 235, 256, 308, 310, 316, 319, 323, 326, 327, 330, 331, 332, 337, 375, 377, 404, 415, 416, 427, 481, 482, 499, 510, 512, 527, 547, 549, 648], "ζ = 1/2": [75, 76, 80, 81, 107, 114, 123, 123, 124, 172, 172, 174, 175, 175, 177, 184, 185, 194, 288, 293, 302, 312, 322, 322, 329, 333, 334, 343, 346, 346, 348, 357, 375, 418, 418, 419, 475, 479, 499, 510, 512, 536, 551, 552, 660]}}, "density_of_states": {"bin_width_cm-1": 40, "percent_of_modes": [0, 2, 17, 3, 7, 9, 5, 8, 14, 7, 6, 8, 8, 4, 1, 1, 0]}, "mean_frequency_cm-1": 302, "mean_frequency_by_element_cm-1": {"Ba": 111, "Ti": 281, "Nb": 239, "O": 381}, "debye_temperature_of_the_mean_frequency_K": 579, "widest_gap_cm-1": 10, "branch_groups": [{"branches": 9, "range_cm-1": [0, 138], "kinetic_energy_percent": {"Ba": 91}}, {"branches": 36, "range_cm-1": [148, 660], "kinetic_energy_percent": {"O": 74, "Nb": 15}}], "zero_point_energy_meV_per_atom": 56.1, "vibrational_free_energy_meV_per_atom": {"50 K": 56, "100 K": 54, "200 K": 44, "298 K": 26, "600 K": -69, "1000 K": -252}, "vibrational_entropy_J_per_K_mol_atoms": {"50 K": 1.4, "100 K": 5.4, "200 K": 14.3, "298 K": 21.8, "600 K": 37.4, "1000 K": 49.7}, "isochoric_heat_capacity_J_per_K_mol_atoms": {"50 K": 3.3, "100 K": 8.8, "200 K": 16.9, "298 K": 20.5, "600 K": 23.7, "1000 K": 24.5}, "isochoric_specific_heat_at_298_K_J_per_g_K": 0.389, "mean_on_site_force_constant_N_per_m": {"Ba": 111, "Ti": 245, "Nb": 361, "O": 150}, "rms_displacement_along_one_axis_at_298_K_Å": {"Ba": 0.073, "Ti": 0.059, "Nb": 0.052, "O": 0.075}, "rms_displacement_along_one_axis_at_0_K_Å": {"Ba": 0.034, "Ti": 0.038, "Nb": 0.03, "O": 0.056}, "rms_displacement_by_axis_at_298_K_Å": {"Ba": {"c": 0.072, "perpendicular to c": 0.073}, "Ti": {"c": 0.059, "perpendicular to c": 0.059}, "Nb": {"c": 0.051, "perpendicular to c": 0.053}, "O": {"c": 0.075, "perpendicular to c": 0.075}}}, "structure": {"cell": {"a": 5.754, "c": 7.051}, "sites": [["Ba", "1a", 0, 0, 0], ["Ba", "2d", "1/3", "2/3", 0.3358], ["Ti", "1b", 0, 0, 0.5], ["Nb", "2d", "1/3", "2/3", 0.8284], ["O", "3e", 0.5, 0, 0], ["O", "6i", 0.1664, 0.8336, 0.6663]], "relaxed_in": "r²SCAN+U (U = 1.4 eV on Ti)", "starting_structure": "a calculated one from the Alexandria database"}, "ground_state": {"method": "r²SCAN+U", "program": "dft", "energy_above_hull_meV_per_atom": 0, "magnetic_order": "antiferromagnetic", "kind_of_order_is_decided_in_this_method": false}, "notes_on_the_results": {"notes": ["For the interpolation, each force constant is shared among its pair's periodic images, with weights that fall as the seventh power of their distance, and the shares are then adjusted to meet Born and Huang's conditions of rotational invariance and zero stress. That leaves the modes at the superlattice's own wavevectors as they were calculated.", "The zone's boundary is listed only where a wave doubles the cell. The softest mode there has 73% of its kinetic energy on Ba and 18% on Nb, and moves the atoms mostly perpendicular to c. Ba moves furthest.", "It's calculated as a metal, without LO–TO splitting, so if the real crystal has a gap, the top of each band of modes may be too low.", "The forces are those of its calculated antiferromagnetic order at 0 K.", "The dispersion's lines are in the reciprocal axes of the conventional cell, and run from Γ up to the wave that doubles the primitive cell. A point with * is interpolated, which is least sure for the lowest branches, and can make a real mode imaginary, or an imaginary one real. The moments make some equivalent directions unlike. Each line is only one of those, and its indices don't say which.", "The remaining notes are on the crystal's structure and ground state.", "The magnetic order is undecided, since the lowest states are too close to rank with confidence.", "The ground state's Fermi level lies about 0.8 eV above a gap of about 2.7 eV, with 4 electrons between them for every 30 atoms.", "The crystal comes out as a metal with its U, which suits insulators: a U favours moments, and an order of charges or orbitals that would open a gap can be missed."]}, "run_times": {"this_property": ["r²SCAN+U single point, 132 runs (spin-polarised): from 41 s (30 atoms, 128 k-points) to 3.0 min (60 atoms, 64 k-points) on 16 vCPUs (AMD EPYC), summing to 4.1 h.", "phonopy, phonon spectrum and thermal properties from given force constants (15 atoms): 2 s on 4 vCPUs (AMD EPYC).", "phonopy, phonon spectrum and thermal properties from given force constants (15 atoms): 7 s on 1 vCPU (Intel Xeon).", "phonopy, phonon density of states from given force constants (15 atoms): 3 s on 1 vCPU (Intel Xeon).", "phonopy, phonon dispersion from given force constants (15 atoms): 1 s on 1 vCPU (Intel Xeon).", "Together these used 66 vCPU-hours."]}}